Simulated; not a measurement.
{"formula": "Ca4GeN4", "space_group": "P2_1/c", "property": "phonon spectrum", "method": {"name": "harmonic phonons by finite displacements in r²SCAN", "program": "The DFT code for the forces and phonopy 4.13 for the interpolation, with our own scripts for the force constants and sums", "known_error": "In our tests of r²SCAN on insulators without moments, the highest optical frequency at Γ, without any longitudinal shift, was typically 1.3% from the measured one (91 crystals) and the entropy at 298 K 1.2% (62), with nine in ten within about 6 and 4%, but one soft polar mode was 30% too low."}, "notes": ["The force constants are from frozen waves at 8 distinct wavevectors, on a superlattice that is at least 12 Å across.", "The LO–TO splitting is from Born charges and ε∞ found by perturbation theory with r²SCAN.", "The optical frequencies at Γ are without the shift of the longitudinal modes.", "The sums over the modes are given whether or not the crystal survives to each temperature, and leave out anharmonicity and thermal expansion.", "An instability between the calculated wavevectors could be missed, as could a weak one to a uniform strain.", "The Debye temperature is that of a Debye spectrum with the same mean frequency, and can lie far from the usual one, which rests on the sound waves.", "The dispersion's lines are in the reciprocal axes of the conventional cell, and run from Γ up to the wave that doubles the primitive cell. A point with * is interpolated, which is least sure for the lowest branches, and can make a real mode imaginary. At ζ = 0 the longitudinal modes have their shift for that direction. Only the lowest and the highest modes are listed, and … stands for the rest.", "Wavevectors q are in the reciprocal axes of the conventional cell.", "The remaining notes are on the crystal's structure and ground state.", "The gap in r²SCAN is typically 20 to 30% too narrow, by our tests."], "values": {"has_imaginary_modes": false, "highest_frequency_cm-1": 703, "optical_frequencies_at_gamma_cm-1": [92, 98, 110, 112, 116, 123, 124, 137, 137, 139, 140, 145, 149, 151, 162, 163, 167, 172, 172, 175, 177, 179, 180, 181, 196, 201, 202, 207, 208, 209, 219, 223, 223, 226, 235, 235, 237, 238, 239, 244, 244, 248, 257, 259, 262, 263, 267, 268, 269, 271, 272, 283, 285, 290, 301, 302, 306, 307, 308, 317, 321, 321, 324, 331, 338, 344, 346, 349, 351, 358, 374, 382, 383, 391, 399, 408, 412, 418, 431, 433, 445, 452, 457, 462, 466, 480, 482, 499, 502, 546, 551, 556, 559, 567, 575, 584, 599, 624, 630, 637, 646, 671, 674, 680, 687], "highest_longitudinal_frequency_at_gamma_cm-1": 703, "frequencies_at_zone_boundary_cm-1": {"q = (0, 0, 1/2)": [56, 56, 69, 69, 102, 102, 107, 107, 124, 124, 127, 127, 139, 139, 145, 145, 152, 152, 164, 164, 168, 168, 179, 179, 184, 184, 197, 197, 202, 202, 208, 208, 218, 218, 221, 221, 223, 223, 231, 231, 243, 243, 246, 246, 257, 257, 259, 259, 265, 265, 273, 273, 278, 278, 287, 287, 293, 293, 304, 304, 310, 310, 316, 316, 324, 324, 333, 333, 348, 348, 354, 354, 366, 366, 381, 381, 396, 396, 416, 416, 428, 428, 435, 435, 462, 462, 472, 472, 492, 492, 512, 512, 549, 549, 562, 562, 580, 580, 597, 597, 631, 631, 652, 652, 672, 672, 686, 686], "q = (1/2, 0, 1/2)": [67, 67, 74, 74, 98, 98, 118, 118, 120, 120, 128, 128, 137, 137, 144, 144, 151, 151, 167, 167, 175, 175, 177, 177, 185, 185, 189, 189, 200, 200, 212, 212, 218, 218, 222, 222, 224, 224, 230, 230, 235, 235, 241, 241, 254, 254, 262, 262, 268, 268, 271, 271, 285, 285, 288, 288, 296, 296, 306, 306, 311, 311, 312, 312, 330, 330, 336, 336, 349, 349, 355, 355, 362, 362, 375, 375, 400, 400, 414, 414, 432, 432, 454, 454, 464, 464, 475, 475, 484, 484, 494, 494, 547, 547, 557, 557, 575, 575, 604, 604, 625, 625, 653, 653, 674, 674, 692, 692], "q = (1/2, 0, 0)": [69, 80, 84, 86, 86, 96, 104, 108, 120, 125, 132, 133, 139, 142, 145, 150, 153, 159, 161, 166, 167, 169, 170, 176, 183, 185, 188, 196, 204, 207, 210, 210, 214, 215, 218, 220, 225, 231, 231, 231, 237, 238, 248, 249, 250, 252, 257, 260, 264, 266, 269, 271, 278, 283, 285, 286, 290, 291, 300, 301, 311, 314, 315, 322, 328, 329, 333, 333, 344, 348, 351, 356, 362, 366, 383, 387, 401, 402, 410, 418, 428, 438, 445, 451, 459, 461, 470, 479, 490, 492, 498, 502, 540, 548, 555, 567, 579, 590, 591, 591, 633, 640, 643, 651, 673, 675, 687, 689], "q = (0, 1/2, 0)": [74, 74, 96, 96, 117, 117, 120, 120, 128, 128, 139, 139, 150, 150, 153, 153, 164, 164, 166, 166, 170, 170, 175, 175, 180, 180, 190, 190, 195, 195, 204, 204, 212, 212, 218, 218, 221, 221, 233, 233, 235, 235, 244, 244, 248, 248, 252, 252, 263, 263, 272, 272, 274, 274, 287, 287, 298, 298, 304, 304, 307, 307, 313, 313, 322, 322, 327, 327, 348, 348, 356, 356, 358, 358, 380, 380, 400, 400, 414, 414, 419, 419, 446, 446, 466, 466, 470, 470, 485, 485, 510, 510, 549, 549, 559, 559, 588, 588, 611, 611, 631, 631, 633, 633, 678, 678, 690, 690], "q = (1/2, 1/2, 0)": [80, 80, 98, 98, 114, 114, 121, 121, 128, 128, 139, 139, 153, 153, 155, 155, 165, 165, 166, 166, 171, 171, 178, 178, 179, 179, 189, 189, 194, 194, 208, 208, 209, 209, 218, 218, 219, 219, 228, 228, 236, 236, 241, 241, 250, 250, 256, 256, 262, 262, 268, 268, 274, 274, 284, 284, 288, 288, 302, 302, 307, 307, 314, 314, 323, 323, 336, 336, 352, 352, 356, 356, 364, 364, 382, 382, 403, 403, 411, 411, 418, 418, 443, 443, 462, 462, 474, 474, 493, 493, 496, 496, 554, 554, 560, 560, 592, 592, 600, 600, 632, 632, 637, 637, 674, 674, 692, 692], "q = (1/2, 1/2, 1/2)": [91, 91, 92, 92, 117, 117, 117, 117, 133, 133, 138, 138, 141, 141, 150, 150, 159, 159, 164, 164, 173, 173, 178, 178, 186, 186, 194, 194, 199, 199, 201, 201, 217, 217, 218, 218, 223, 223, 228, 228, 236, 236, 236, 236, 245, 245, 259, 259, 263, 263, 270, 270, 277, 277, 291, 291, 296, 296, 296, 296, 307, 307, 313, 313, 318, 318, 331, 331, 354, 354, 358, 358, 358, 358, 384, 384, 394, 394, 408, 408, 438, 438, 438, 438, 464, 464, 464, 464, 497, 497, 497, 497, 553, 553, 560, 560, 591, 591, 600, 600, 635, 635, 635, 635, 675, 675, 692, 692], "q = (0, 1/2, 1/2)": [92, 92, 104, 104, 105, 105, 114, 114, 126, 126, 135, 135, 150, 150, 151, 151, 161, 161, 168, 168, 172, 172, 177, 177, 187, 187, 189, 189, 199, 199, 199, 199, 211, 211, 216, 216, 224, 224, 236, 236, 240, 240, 245, 245, 252, 252, 254, 254, 261, 261, 264, 264, 274, 274, 279, 279, 291, 291, 304, 304, 309, 309, 315, 315, 324, 324, 328, 328, 352, 352, 354, 354, 360, 360, 372, 372, 402, 402, 407, 407, 436, 436, 438, 438, 467, 467, 472, 472, 496, 496, 497, 497, 553, 553, 556, 556, 588, 588, 616, 616, 627, 627, 632, 632, 682, 682, 686, 686]}, "dispersion_cm-1": {"(ζ, 0, 0)": {"ζ = 0": [0, 0, 0, 92, 97, 110, 112, 116, 123, 124, 137, 137, 139, 140, 145, 149, 151, "…", 654, 671, 674, 687, 687], "ζ = 1/4*": [38, 44, 71, 85, 94, 109, 113, 114, 118, 126, 126, 131, 134, 140, 143, "…", 650, 672, 674, 687, 688], "ζ = 1/2": [69, 80, 84, 86, 86, 96, 104, 108, 120, 125, 132, 133, 139, 142, 145, "…", 651, 673, 675, 687, 689]}, "(0, ζ, 0)": {"ζ = 0": [0, 0, 0, 92, 98, 110, 112, 116, 123, 124, 137, 137, 139, 140, 145, 149, 151, "…", 653, 671, 674, 680, 703], "ζ = 1/4*": [42, 58, 87, 98, 107, 107, 119, 120, 123, 127, 134, 135, 139, 144, 148, "…", 645, 674, 678, 681, 699], "ζ = 1/2": [74, 74, 96, 96, 117, 117, 120, 120, 128, 128, 139, 139, 150, 150, 153, 153, 164, 164, 166, 166, 170, 170, 175, 175, 180, 180, 190, 190, 195, 195, "…", 611, 611, 631, 631, 633, 633, 678, 678, 690, 690]}, "(0, 0, ζ)": {"ζ = 0": [0, 0, 0, 93, 97, 110, 112, 116, 123, 124, 137, 137, 140, 140, 145, 149, 151, "…", 656, 671, 674, 684, 687], "ζ = 1/4*": [28, 35, 55, 80, 98, 100, 109, 115, 123, 127, 131, 136, 140, 142, 144, "…", 655, 671, 673, 685, 687], "ζ = 1/2": [56, 56, 69, 69, 102, 102, 107, 107, 124, 124, 127, 127, 139, 139, 145, 145, 152, 152, 164, 164, 168, 168, 179, 179, 184, 184, 197, 197, 202, 202, "…", 597, 597, 631, 631, 652, 652, 672, 672, 686, 686]}}, "density_of_states": {"bin_width_cm-1": 40, "percent_of_modes": [0, 1, 6, 9, 11, 12, 11, 10, 8, 4, 5, 5, 4, 3, 3, 4, 3, 2]}, "mean_frequency_cm-1": 319, "mean_frequency_by_element_cm-1": {"Ca": 219, "Ge": 258, "N": 434}, "debye_temperature_of_the_mean_frequency_K": 612, "widest_gap_cm-1": 14, "branch_groups": [{"branches": 92, "range_cm-1": [0, 526], "kinetic_energy_percent": {"Ca": 52, "N": 36, "Ge": 12}}, {"branches": 12, "range_cm-1": [540, 663], "kinetic_energy_percent": {"N": 90}}, {"branches": 4, "range_cm-1": [671, 703], "kinetic_energy_percent": {"N": 96}}], "zero_point_energy_meV_per_atom": 59.3, "vibrational_free_energy_meV_per_atom": {"50 K": 59, "100 K": 58, "200 K": 49, "298 K": 32, "600 K": -59, "1000 K": -235}, "vibrational_entropy_J_per_K_mol_atoms": {"50 K": 0.9, "100 K": 4.5, "200 K": 13.1, "298 K": 20.4, "600 K": 35.9, "1000 K": 48.1}, "isochoric_heat_capacity_J_per_K_mol_atoms": {"50 K": 2.5, "100 K": 8.4, "200 K": 16.4, "298 K": 20.1, "600 K": 23.5, "1000 K": 24.4}, "isochoric_specific_heat_at_298_K_J_per_g_K": 0.626, "mean_on_site_force_constant_N_per_m": {"Ca": 130, "Ge": 376, "N": 175}, "rms_displacement_along_one_axis_at_298_K_Å": {"Ca": 0.083, "Ge": 0.064, "N": 0.084}, "rms_displacement_along_one_axis_at_0_K_Å": {"Ca": 0.048, "Ge": 0.035, "N": 0.058}, "rms_displacement_by_axis_at_298_K_Å": {"Ca": {"a": 0.087, "b": 0.08, "c": 0.084}, "Ge": {"a": 0.062, "b": 0.065, "c": 0.066}, "N": {"a": 0.087, "b": 0.08, "c": 0.088}}}, "structure": {"cell": {"a": 9.232, "b": 6.027, "c": 11.107, "beta": 116.35}, "sites": [["Ca", "4e", 0.0476, 0.0766, 0.3793], ["Ca", "4e", 0.155, 0.0837, 0.1547], ["Ca", "4e", 0.3533, 0.656, 0.2303], ["Ca", "4e", 0.4222, 0.2443, 0.4557], ["Ge", "4e", 0.2304, 0.6405, 0.4473], ["N", "4e", 0.0884, 0.7466, 0.5144], ["N", "4e", 0.1643, 0.0846, 0.8135], ["N", "4e", 0.3024, 0.612, 0.8839], ["N", "4e", 0.4036, 0.5188, 0.6096]], "relaxed_in": "r²SCAN", "starting_structure": "a measured one from the Crystallography Open Database"}, "ground_state": {"method": "r²SCAN", "program": "dft", "energy_above_hull_meV_per_atom": 0, "magnetic_order": "none"}, "notes_on_the_results": {"notes": ["The zone's boundary is listed only where a wave doubles the cell. The softest mode there has 55% of its kinetic energy on Ca, 26% on Ge and 19% on N, and moves the atoms mostly along b."]}, "run_times": {"this_property": ["r²SCAN single point, 246 runs: from 16 s (36 atoms, 64 k-points) to 2.9 min (72 atoms, 32 k-points) on 16 vCPUs, summing to 5.0 h.", "r²SCAN DFPT permittivity and Born charges with their ground state (36 atoms, 36 k-points, further k-points of its own for the field's response): 7 s on one H100 GPU.", "phonopy, phonon spectrum and thermal properties from given force constants (36 atoms): 12 s on 4 vCPUs (AMD EPYC).", "phonopy, phonon density of states from given force constants (36 atoms): 4 s on 4 vCPUs (AMD EPYC).", "phonopy, phonon dispersion from given force constants (36 atoms): 2 s on 4 vCPUs (AMD EPYC).", "Together these used 79 vCPU-hours and 7 s of an H100."]}}